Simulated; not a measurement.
{"formula": "LiCd2IO6", "space_group": "R-3", "property": "relaxed structure and formation energy", "method": {"name": "r²SCAN", "program": "our DFT code", "known_error": "On oxides and halides in our tests, it missed measured formation enthalpies by 0.07 eV per atom and volumes by 1% on average. Its competing phases and elements may have used any of our builds. Put on one zero, their energies agreed within 0.13 meV per atom in nine of ten, but about one magnetic run in fifty ended in another state."}, "notes": ["A learned potential took the relaxation's first steps, and DFT finished it. No distortion of lower symmetry was looked for, except any that an order of spins or orbitals brings, so the crystal may be unstable against one.", "The values with spin–orbit coupling rest on a further run, with no atom moved. All the others leave it out. In our tests on six compounds, our DFT code and VASP differed by 0.01 eV per atom on average in the coupling's effect on the formation energy.", "The hull is built from a list of measured and predicted phases of these elements, in the same method. Most of those were relaxed by a learned potential and then loosely by DFT, which in a few left the potential's cell as it was.", "Through its 6 O, Li shares faces with 2 Cd, edges with 6 Cd, and corners with 6 I. Through its 9 O, Cd shares faces with 1 Li and 1 I, edges with 3 Li, 6 Cd and 3 I, and corners with 6 Cd. Through its 6 O, I shares faces with 2 Cd, edges with 6 Cd, and corners with 6 Li.", "The formation energy is relative to bcc Li, hcp Cd, solid I₂ and O₂ molecules.", "Our list of phases has no other structure of this formula, so none was compared.", "The gap of an oxide of Zn, Cd, In or tetravalent Sn in r²SCAN is often half the real one."], "values": {"formation_energy_eV_per_atom": -1.088, "energy_above_hull_meV_per_atom": 0, "cohesive_energy_eV_per_atom": 3.29, "band_gap_eV": 2.26, "gap_is_direct": true, "least_direct_gap_eV": 2.26, "density_g_per_cm3": 6.49, "volume_Å3_per_atom": 11.63, "magnetic_order": "none", "formation_energy_with_spin_orbit_eV_per_atom": -1.077, "band_gap_with_spin_orbit_eV": 2.26, "least_direct_gap_with_spin_orbit_eV": 2.26, "dimensions_of_bonding": 3, "is_polar": false, "nearest_neighbours_Å": {"I–O": 1.88, "Li–O": 2.14, "Cd–O": 2.2}, "neighbours": {"Li": "6 O at 2.14 Å [LiO₆ octahedron, angles 86 to 94°]", "Cd": "9 O (3 at 2.20, 3 at 2.65 and 3 at 2.95 Å) [3 more O at 3.28 Å]", "I": "6 O at 1.88 Å [IO₆ octahedron]", "O": "1 I at 1.88 Å, 1 Li at 2.14 Å and 3 Cd (1 at 2.20, 1 at 2.65 and 1 at 2.95 Å)"}, "shortest_distances_of_other_pairs_Å": {"Cd–I": 3.25, "Li–Cd": 3.31, "Cd–Cd": 3.75}, "lowest_mixture_of_other_formulas": [{"formula": "Cd5I2O12", "space_group": "P2_1", "share_of_atoms": 0.76, "formation_energy_eV_per_atom": -0.886, "structure_is_by_analogy": true}, {"formula": "Li5IO6", "space_group": "P3_112", "share_of_atoms": 0.24, "formation_energy_eV_per_atom": -1.684, "structure_is_from": "the Materials Project"}], "energy_above_that_mixture_meV_per_atom": -10}, "structure": {"cell": {"a": 5.468, "c": 13.473}, "sites": [["Li", "3a", 0, 0, 0], ["Cd", "6c", 0, 0, 0.2585], ["I", "3b", 0, 0, 0.5], ["O", "18f", 0.0304, 0.4159, 0.2478]], "relaxed_in": "r²SCAN", "before_relaxation": {"source": "a calculated one from the Alexandria database", "space_group": "R-3", "cell": {"a": 5.555, "c": 13.741}, "sites": [["Li", "3a", 0, 0, 0], ["Cd", "6c", 0, 0, 0.2595], ["I", "3b", 0, 0, 0.5], ["O", "18f", 0.032, 0.4149, 0.2477]]}}, "notes_on_the_results": {"notes": ["The relaxed crystal is itself among the listed phases, one from Alexandria.", "No moments survive from a start with parallel spins.", "The band gap is direct, at Γ."]}, "run_times": {"relaxation_and_ground_state": ["The learned potential PET-MAD, first guess at the structure, which DFT may not use (10 atoms): 13 s on 4 vCPUs (Intel Xeon).", "Our DFT code, r²SCAN single point, 3 runs (10 atoms): from 7 s (98 k-points, spin-polarised) to 11 s (7×7×7 k-mesh) on 4 vCPUs (Intel Xeon), summing to 26 s.", "Our DFT code, r²SCAN relaxation (10 atoms, 98 k-points, 6 steps): 11 s on 4 vCPUs (Intel Xeon).", "Our DFT code, r²SCAN single point with band energies, 2 runs (10 atoms, 98 k-points): 6 s (bands at 3 k-points) and 9 s (bands at 88 k-points) on 4 vCPUs (Intel Xeon).", "Our DFT code, r²SCAN+SOC single point with band energies (10 atoms, 4×4×4 k-mesh, bands at 7 k-points): 18 s on 4 vCPUs (Intel Xeon).", "Together these used 5.5 vCPU-minutes."]}}